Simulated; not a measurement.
{"formula": "Zr2As", "space_group": "I4/mmm", "property": "relaxed structure and formation energy", "method": {"name": "r²SCAN", "program": "dft", "known_error": "On compounds other than oxides and halides in our tests, it missed measured formation enthalpies by 0.06 eV per atom and volumes by 1.6% on average. Its competing phases and elements may have used any of our builds. Put on one zero, their energies agreed within 0.13 meV per atom in nine of ten, but about one magnetic run in fifty ended in another state."}, "notes": ["A learned potential took the relaxation's first steps, and DFT finished it. No distortion of lower symmetry was looked for, except any that an order of spins or orbitals brings, so the crystal may be unstable against one.", "The hull is built from a list of measured and predicted phases of these elements, in the same method. Most of those were relaxed by a learned potential and then loosely by DFT, which in a few left the potential's cell as it was.", "In our tests the cohesive energies of 22 transition metals missed by 0.4 eV per atom on average, and a compound carries its elements' errors in proportion.", "The states at the Fermi level are averaged over about 0.1 eV.", "A label such as Zr1 counts that element's sites, in the structure's order.", "The formation energy is relative to ω-Zr (lower in r²SCAN than its usual form) and black As (not its usual form)."], "structure": {"cell": {"a": 3.942, "c": 15.228}, "sites": [["Zr", "4c", 0, 0.5, 0], ["Zr", "4e", 0, 0, 0.1793], ["As", "4e", 0, 0, 0.3621]], "relaxed_in": "r²SCAN", "before_relaxation": {"source": "a calculated one from the Alexandria database", "space_group": "I4/mmm", "cell": {"a": 3.96, "c": 15.256}, "sites": [["Zr", "4c", 0, 0.5, 0], ["Zr", "4e", 0, 0, 0.1792], ["As", "4e", 0, 0, 0.362]]}}, "values": {"formation_energy_eV_per_atom": -1.006, "energy_above_hull_meV_per_atom": 43, "cohesive_energy_eV_per_atom": 5.76, "band_gap_eV": 0.0, "states_at_fermi_level_per_eV_per_atom": 0.61, "unenhanced_sommerfeld_coefficient_mJ_per_K2_per_mol_of_atoms": 1.44, "density_g_per_cm3": 7.22, "volume_Å3_per_atom": 19.72, "magnetic_order": "none", "dimensions_of_bonding": 3, "is_polar": false, "nearest_neighbours_Å": {"Zr–As": 2.78, "Zr–Zr": 2.79}, "neighbours": {"Zr1": "8 Zr (4 at 2.79 and 4 at 3.37 Å) and 4 As at 2.88 Å", "Zr2": "5 As (1 at 2.78 and 4 at 2.86 Å) and 8 Zr (4 at 3.37 and 4 at 3.52 Å)", "As": "9 Zr (1 at 2.78, 4 at 2.86 and 4 at 2.88 Å)"}, "lowest_mixture_of_other_formulas": [{"formula": "Zr7As4", "space_group": "C2/m", "share_of_atoms": 0.733, "formation_energy_eV_per_atom": -1.126, "structure_is_from": "the Materials Project"}, {"formula": "Zr3As", "space_group": "P4_2/n", "share_of_atoms": 0.267, "formation_energy_eV_per_atom": -0.834, "structure_is_from": "the Materials Project"}], "energy_above_that_mixture_meV_per_atom": 43}, "notes_on_the_results": {"notes": ["Through its 4 As, Zr1 shares edges with 10 Zr, and corners with 12 Zr (Zr–As–Zr 129 to 137°). Through its 5 As, Zr2 shares edges with 12 Zr, and corners with 16 Zr (Zr–As–Zr 129 to 154°).", "Another structure of this formula, one built by analogy with a form of Hf₂As, in space group Pnnm, lies 41 meV per atom below the crystal. That structure has a formation energy of −1.047 eV per atom and 20.5 Å³ per atom, and is listed with 36 atoms in its primitive cell. On its own mesh of k-points, that structure's gap is zero in r²SCAN.", "The relaxed crystal is itself among the listed phases, one built by analogy with a form of Zr₂Sb.", "No lower state came from starting with parallel or opposed spins."]}, "run_times": {"relaxation_and_ground_state": ["The learned potential PET-MAD, first guess at the structure, which DFT may not use (6 atoms): 13 s on 4 vCPUs (AMD EPYC).", "r²SCAN single point, 12 runs: from 4 s (6 atoms, 392 k-points, light settings) to 26 s (12 atoms, 196 k-points, spin-polarised, light settings) on 4 vCPUs, summing to 2.4 min.", "r²SCAN single point (12 atoms, 288 k-points, spin-polarised, light settings): 29 s on 16 vCPUs (Intel Xeon).", "r²SCAN relaxation (6 atoms, 400 k-points, 5 steps): 7 s on 4 vCPUs (AMD EPYC).", "r²SCAN single point with band energies (6 atoms, 400 k-points, bands at 172 k-points): 10 s on 4 vCPUs (AMD EPYC).", "Together these used 19 vCPU-minutes."]}}